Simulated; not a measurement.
{"formula": "K7Fe4Te8", "space_group": "Cc", "property": "orbital make-up of the electronic states", "method": {"name": "r²SCAN+rVV10, with Löwdin's projections of the states", "program": "our DFT code", "known_error": "In our tests on 61 crystals, our DFT code and VASP agreed within 0.05 eV on a centre and 1 point on a share nine times in ten, but another choice of orbitals often changes a share by 10 to 60% of itself, and typically moves a centre by 0.1 eV, or by 0.3 for an early metal's d and 0.7 for a metal's p."}, "notes": ["Our DFT code projects the states on free atoms' orbitals, made orthogonal by Löwdin's method, and our own script averages over energy, so counts and shares are approximate.", "A shell's centre is the mean energy of the middle 80% of its filled states, over all its element's atoms, and its marks are the means around their 10% and 90% points. Its count includes its share of the bonds, so a formally empty shell has one too.", "Energies are from the valence-band top, and states are counted down to −12 eV, or −17 for K 3p, Te 5s and Te 5p. A shell may have gaps between its marks, so its centre is a mean and needn't be a level. Weight in a distant band can pull a mark far out, and the centre too.", "The shares of the highest filled and the lowest empty state are means over any states that are degenerate with them. Those within 0.3 eV can differ, since a flatter band nearby can outweigh that state.", "The rest of the states lies in shells that aren't named, such as most elements' outer s, or in no orbital, as between the atoms. Most metals' empty p shells aren't projected on, so their neighbours' counts and shares take in part of that weight.", "These states are calculated without spin–orbit coupling, which would split Te 5p.", "The remaining notes are on the crystal's structure and ground state.", "r²SCAN's large moments can open a gap in a chalcogenide or pnictide of Fe, Co or Ni that is really a metal, as FeSe is, though a real gap may also be over twice as wide.", "r²SCAN+rVV10 can choose the wrong magnetic order, or give one to a crystal that really has none."], "values": {"filled_shells": {"K 3p": {"electrons_per_atom": 6.0, "centre_eV": -14.18, "lower_mark_eV": -14.2, "upper_mark_eV": -14.1}, "Fe 3d": {"electrons_per_atom": 6.6, "centre_eV": -3.17, "lower_mark_eV": -4.7, "upper_mark_eV": -0.7}, "Te 5s": {"electrons_per_atom": 1.8, "centre_eV": -10.53, "lower_mark_eV": -11.5, "upper_mark_eV": -8.6}, "Te 5p": {"electrons_per_atom": 5.0, "centre_eV": -1.93, "lower_mark_eV": -4.0, "upper_mark_eV": -0.5}}, "shares_within_0.3_eV_of_the_valence_band_top_percent": {"Te 5p": 52, "Fe 3d": 43, "the rest": 4}, "shares_within_0.3_eV_of_the_conduction_band_bottom_percent": {"Fe 3d": 65, "Te 5p": 28, "Te 5s": 1, "the rest": 7}, "shares_of_the_highest_filled_state_percent": {"Te 5p": 72, "Fe 3d": 24, "the rest": 4}, "shares_of_the_lowest_empty_state_percent": {"Fe 3d": 72, "Te 5p": 20, "Te 5s": 1, "the rest": 7}, "other_spins_edge_below_the_valence_band_top_eV": 0.1, "other_spins_edge_above_the_conduction_band_bottom_eV": 0.17, "top_and_bottom_have_opposite_spins": false}, "structure": {"cell": {"a": 17.15, "b": 17.162, "c": 8.659, "beta": 92.04}, "sites": [["K", "4a", 0, 0.0046, 0], ["K", "4a", 0.0043, 0.2489, 0.0226], ["K", "4a", 0.0134, 0.4835, 0.5877], ["K", "4a", 0.0212, 0.2403, 0.5088], ["K", "4a", 0.2415, 0.0096, 0.513], ["K", "4a", 0.2485, 0.4924, 0.5699], ["K", "4a", 0.2577, 0.2532, 0.5441], ["Fe", "4a", 0.2025, 0.1992, 0.9248], ["Fe", "4a", 0.2043, 0.3049, 0.137], ["Fe", "4a", 0.3095, 0.3038, 0.9291], ["Fe", "4a", 0.3222, 0.1848, 0.1711], ["Te", "4a", 0.1156, 0.1086, 0.7484], ["Te", "4a", 0.1198, 0.3881, 0.318], ["Te", "4a", 0.1631, 0.3455, 0.8487], ["Te", "4a", 0.1747, 0.1584, 0.2131], ["Te", "4a", 0.3491, 0.1554, 0.8847], ["Te", "4a", 0.3529, 0.3315, 0.2196], ["Te", "4a", 0.3979, 0.1017, 0.3578], ["Te", "4a", 0.3986, 0.3831, 0.7477]], "relaxed_in": "r²SCAN+rVV10", "starting_structure": "a calculated one from the Materials Project"}, "ground_state": {"method": "r²SCAN+rVV10", "program": "our DFT code", "energy_above_hull_meV_per_atom": 0, "magnetic_order": "ferrimagnetic"}, "notes_on_the_results": {"notes": ["The highest energy at which K 3p holds most of the states is −14.06 eV, and the next band begins 2.20 eV above that.", "The remaining notes are on the crystal's structure and ground state.", "The crystal's relaxation began in space group P4_2/nmc with 38 atoms in the primitive cell, and didn't keep that symmetry."]}, "run_times": {"this_property": ["Our DFT code, r²SCAN+rVV10 single point with density of states (38 atoms, 36 k-points, 175-point k-mesh for the density of states, spin-polarised): 44 min on 16 vCPUs (Intel Xeon)."]}}